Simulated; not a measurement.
{"formula": "MoSe2", "space_group": "P6_3/mmc", "property": "the electronic and static permittivities, Born charges and optical vibrations at Γ", "method": {"name": "the dielectric response, starting from the crystal as relaxed in PBEsol", "program": "our DFT code", "run_in": "PBEsol", "as_run": ["Our DFT code calculated the response to a field and the vibrations at Γ by perturbation theory in PBEsol, for the relaxed crystal."], "by_quantity": ["birefringence: PBEsol, of the electrons alone, at long wavelengths; in size", "refractive index: PBEsol, of the electrons alone, at long wavelengths"], "in_general": "Perturbation theory gives the electronic permittivity and, except in most magnets, the Born charges. Where it can't take the ground state's functional, another stands in. Harmonic vibrations give the ions' part. Against measurements, r²SCAN's electronic permittivity was typically 5% off (HSE06's 2%), at worst 31% high or 66% low, and the top frequency 3%. Across 120 crystals, r²SCAN's static permittivity was typically 4% off below 20, and 21% above. Our DFT code gives the electrons' response and force constants. A repeat uses VASP. Our own scripts take slopes where runs give only forces or Berry phases, impose symmetry and sum rules, find the modes, and apply Gonze and Lee's formulas.", "caveats": ["In our tests r²SCAN's ε∞ was 7% above measurement in GaAs, but 29% in Cu₂O, whose band edge has d states."]}, "notes": ["Our DFT code calculated the response to a field and the vibrations at Γ by perturbation theory in PBEsol, for the relaxed crystal."], "caution": "Some of these results are doubtful; see the notes after them.", "values": {"electronic_permittivity": 13.43, "static_permittivity": 13.8, "refractive_index": 3.665, "birefringence": 1.29, "lowest_optical_vibration_at_Γ_in_cm⁻¹": 23, "highest_vibration_at_Γ_without_the_longitudinal_shift_in_cm⁻¹": 353, "highest_vibration_at_Γ_with_the_longitudinal_shift_in_cm⁻¹": 353}, "structure": {"cell": {"a": 3.269, "c": 13.123}, "sites": [["Mo", "2c", "1/3", "2/3", 0.25], ["Se", "4f", "1/3", "2/3", 0.6232]], "relaxed_in": "PBEsol", "starting_structure": "a calculated one from the Materials Project"}, "notes_on_the_results": {"notes": ["Electronic permittivity ε∞, with the ions held: 16.35 in the plane of a and b and 7.58 along c, with a mean of 13.43. Well below the gap and above the vibrations, the mean gives a refractive index of 3.665, and the birefringence is 1.290, with the lower index for a field along c. In PBEsol, whose gaps are usually too narrow, the least direct gap is only 1.49 eV, so the index and the figures that follow from it may be too large. In our tests r²SCAN's ε∞ was 7% above measurement in GaAs, but 29% in Cu₂O, whose band edge has d states.", "Born charges in e, as means over directions: Mo −1.57 (principal values −1.86, −1.86 and −0.97), Se +0.78 (principal values +0.49, +0.93 and +0.93).", "Static permittivity, with the ions free and the cell held: 16.9 in the plane of a and b and 7.69 along c, with a mean of 13.8. Of the 0.42 that the ions add to the mean, 0.38 comes from the vibration at 286 cm⁻¹ (kinetic energy 62% Mo and 38% Se) and 0.03 from that at 350 cm⁻¹ (62% Mo and 38% Se). The polar vibrations' mean frequency, weighted by what each adds and taken over inverse squares, is 290 cm⁻¹.", "Optical vibrations at Γ, without the longitudinal shift, in cm⁻¹: 23 (×2), 32, 167 (×2), 168 (×2), 240, 242, 286 (×2), 286* (×2), 350*, 353. Those marked * are infrared-active. The lowest one's kinetic energy is 62% Se and 38% Mo, and the highest one's 62% Mo and 38% Se. With the field that a long polar wave brings, the polar vibrations reach 352 cm⁻¹ at most, so the highest frequency is still the 353 of one that isn't polar."], "on_the_method": {"caveats": ["In PBEsol, whose gaps are usually too narrow, the least direct gap is only 1.49 eV, so the index and the figures that follow from it may be too large."]}}, "run_times": {"this_calculation": ["Our DFT code, PBEsol DFPT Γ-point phonons, permittivity and Born charges with their ground state (6 atoms, 300 k-points, 400-point k-mesh for the field's response in a reduced basis): 2.5 min on 4 vCPUs (Intel Xeon)."]}}